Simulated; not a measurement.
{"formula": "Ta4CoGe", "space_group": "P4/mcc", "property": "plasma frequency and Fermi velocity", "method": {"name": "r²SCAN", "program": "The DFT code and BoltzTraP2 26.3.1", "known_error": "In our tests on 28 metals, its plasma frequencies missed the measured ones by 13% in the median and were mostly too high, most of all in the magnets Fe and FeSn, at 1.7 and 2.6 times the measured."}, "notes": ["BoltzTraP2 interpolated the bands from 684 irreducible k-points. The sums over the Fermi surface are at 300 K, without spin–orbit coupling. The plasma frequency is Drude's, unscreened. All electrons are taken to have one mean free path λ, which isn't calculated. Correlations that make electrons heavier are left out.", "The remaining notes are on the crystal's structure and ground state.", "r²SCAN puts the magnetic metals Cr, Fe and Co too low in energy beside many of their compounds, so one that has been made can seem unstable, most of all where that element is among its competing phases."], "caution": "The crystal's structure or ground state is in some doubt; see the notes after the results.", "values": {"plasma_frequency_eV": 2.16, "rms_fermi_velocity_1e5_m_per_s": 2.23, "resistivity_times_mean_free_path_1e-16_ohm_m2": 27.1, "lowest_plasma_frequency_eV": 2.02, "highest_plasma_frequency_eV": 2.42, "resistivity_times_mean_free_path_along_best_axis_1e-16_ohm_m2": 25.8, "resistivity_times_mean_free_path_along_worst_axis_1e-16_ohm_m2": 27.8}, "structure": {"cell": {"a": 6.211, "c": 5.022}, "sites": [["Ta", "8m", 0.1466, 0.3284, 0], ["Co", "2a", 0, 0, 0.25], ["Ge", "2c", 0.5, 0.5, 0.25]], "relaxed_in": "r²SCAN", "starting_structure": "a calculated one, made by putting other elements into a structure from the Materials Project or the Crystallography Open Database and relaxing it with the learned potential PET-OMat"}, "ground_state": {"method": "r²SCAN", "program": "dft", "energy_above_hull_meV_per_atom": 32, "magnetic_order": "none"}, "notes_on_the_results": {"notes": ["The plasma frequency is 2.02 eV in the ab plane and 2.42 along c, with a root mean square of 2.16. On their own k-mesh, these sums have 0.58 states per eV and atom at the Fermi level.", "The resistivity times λ is 27.8 × 10⁻¹⁶ Ω m² in the ab plane and 25.8 along c, with a harmonic mean of 27.1.", "The remaining notes are on the crystal's structure and ground state.", "The crystal lies 32 meV per atom above another structure of this formula, one from our own calculations in space group P4/nbm."]}, "run_times": {"this_property": ["r²SCAN single point with band energies (12 atoms, 250 k-points, bands at 54 k-points): 24 s on 4 vCPUs (AMD EPYC).", "r²SCAN single point with band energies, 6 runs (12 atoms, 250 k-points): from 11 s (bands at 273 k-points) to 20 s (bands at 320 k-points) on 16 vCPUs (AMD EPYC), summing to 92 s.", "BoltzTraP2, band interpolation and Boltzmann transport, 4 runs (12 atoms): from 3 s (10 bands, 54 irreducible k-points) to 5 s (10 bands, 684 irreducible k-points) on 4 vCPUs (AMD EPYC), summing to 16 s.", "Together these used 27 vCPU-minutes."]}}